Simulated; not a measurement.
{"material": "amorphous SiO₂/largely crystalline HfO₂ with an oxide layer of 75% Y and 25% W", "family": "dipole layers between amorphous silica and largely crystalline hafnia", "design": {"dopant": "Y", "codopant": "W", "share": 25}, "added_cations_1e14_per_cm2": {"W": 1.81, "Y": 5.44}, "method": "Learned potentials made this structure. NEP89 quenched the two films, and PET-MAD relaxed them, and then, with every mass set to 25 u, melted the middle of the stack at 5000 K, held it at 3200 K for 4.5 ps, cooled it to 1400 K in 9 ps and then to 100 K, and relaxed it. r²SCAN at 500 eV (PAW, Γ point, dipole correction) then relaxed it for up to 12 steps, towards 0.12 eV/Å. Atoms tagged 0 stayed where the potentials put them, and those tagged 2 moved as one body. The undoped stacks' and crystalline oxides' values were calculated beforehand in the DFT code, with the same PAW files. A threshold shift is the vacuum step of a blank, which is the same stack with a layer of HfO₂, less this stack's.", "check_against_measurements": "This method missed its check: for six elements, differences between mean shifts were 0.32 V off, where 0.25 was allowed and predicting no change gives 0.44. That supports a large change's direction, and not its size. The other quantities are unchecked. No measured shift was compared for W. Measured with Y alone, in other stacks: −0.14 V for 0.1 nm of its oxide, and −0.22 V for 0.7 nm (Zheng et al., IEEE Transactions on Electron Devices, 2022).", "limits": "There is no silicon channel, gate metal or fixed charge, and the layer was put at the interface by hand. The potentials have no explicit long-range electrostatics. PET-MAD's energies favour large dipoles more than r²SCAN's do, so it probably exaggerates differences between layers. The slab's free faces can set its gap. The melt's height is fixed by an assumed volume for each oxide, which the added thickness mostly repeats.", "note": "This is one small glass. Its step scatters from glass to glass by 0.6 to 1.2 V, depending on the layer, so only the mean of many is a prediction. A state's shares are as the DFT code divides it among the atoms, and another division would give other shares.", "zero_of_the_shifts": "The blank only adds HfO₂ to HfO₂, which should shift nothing, yet its vacuum step lies 0.26 ± 0.05 V from that of the stack with no layer, for an unknown cause. So the zero of these shifts is unsure by about that much, and those from the blank were mostly more negative than the measured ones.", "threshold_shift_of_all_cells_V": {"mean": -0.401, "standard_error": 0.072, "cells": 128, "mean_from_the_stack_with_no_layer": -0.137}, "r2SCAN": {"vacuum_step_hafnia_less_silica_eV": -0.064, "slab_gap_eV": 3.16, "highest_filled_state_shares": {"Si": 0.0, "O": 0.95, "Hf": 0.05, "Y": 0.0, "W": 0.0}, "lowest_empty_state_shares": {"Si": 0.01, "O": 0.38, "Hf": 0.02, "Y": 0.02, "W": 0.57}, "threshold_shift_V": -0.898, "largest_force_left_eV_per_angstrom": 0.109, "dopants": {"W": {"effective_coordination_number": 4.76, "oxygen_bond_angstrom": 1.85, "share_of_its_oxygens_on_Si": 0.1, "share_of_its_oxygens_on_Hf": 0.5}, "Y": {"effective_coordination_number": 4.66, "oxygen_bond_angstrom": 2.227, "share_of_its_oxygens_on_Si": 0.36, "share_of_its_oxygens_on_Hf": 0.48}}, "Si_O_Si_bridges": 42, "oxygens_on_one_Si": 12, "O_O_bonds": 0}, "structure_from_the_learned_potentials": {"cell_angstrom": [10.5, 10.5, 30.0], "elements": "Si O Si O O Si Si O Si O O O O Si O Si O O O O Si O Si O O Si Si Si O O O O Si O O Si O O O Si O O O Si O Si O O O O O O O Si Si O O O O O O O Si Si Si O Si O O Si O O Hf Hf Hf Hf Hf O O O Hf Hf O Hf Hf O O O O O O Hf O O O O O O Hf Hf O Hf O O O O O O Hf O O O Hf O Hf O Hf Hf O O O O O Hf O Hf O O O O O Hf Hf O Hf Hf O O O O O O O O O O O Y Y Y O O O O O W O O W O O O O O Y Y Y", "tags": "11110010100100000000010111100001010100101010001010110011000111111111001122212222211122112112121211111212111212122212112122121212122112212111212211111111111111111111111", "positions_angstrom": [[7.827, 5.132, 9.053], [7.636, 4.433, 10.5], [0.406, 1.076, 11.847], [1.393, 10.446, 12.547], [0.617, 8.298, 5.935], [5.634, 7.336, 8.616], [3.516, 2.76, 16.945], [6.863, 6.361, 9.065], [8.867, 8.237, 11.343], [8.092, 10.269, 8.012], [0.619, 5.64, 6.071], [3.728, 8.794, 12.288], [3.835, 1.949, 5.445], [0.667, 4.243, 6.901], [4.625, 6.351, 7.79], [8.202, 0.136, 6.417], [4.425, 3.103, 7.686], [7.179, 9.641, 5.605], [0.771, 4.534, 8.5], [8.822, 2.155, 8.646], [4.677, 1.736, 8.525], [3.268, 3.923, 11.907], [8.435, 2.931, 7.279], [1.895, 9.139, 10.358], [9.438, 1.393, 12.528], [2.168, 9.124, 11.967], [8.244, 0.328, 12.22], [1.352, 7.004, 6.531], [7.817, 1.752, 6.294], [5.42, 7.312, 5.444], [9.778, 3.491, 6.579], [9.836, 8.564, 10.03], [3.579, 0.453, 6.088], [7.306, 8.192, 11.135], [2.006, 3.444, 6.468], [4.288, 2.624, 11.5], [9.753, 10.49, 5.937], [1.272, 7.04, 8.165], [4.044, 1.405, 12.497], [5.799, 8.831, 6.01], [4.9, 8.011, 9.864], [2.869, 7.014, 5.983], [1.08, 2.546, 11.793], [7.788, 0.97, 9.06], [6.238, 1.427, 8.849], [0.658, 9.84, 6.433], [9.282, 5.89, 8.967], [2.009, 0.063, 5.878], [1.033, 6.119, 10.514], [0.725, 9.852, 8.042], [7.778, 0.465, 10.608], [9.117, 9.457, 12.396], [3.978, 0.544, 7.666], [3.627, 3.347, 6.291], [0.561, 6.475, 11.996], [0.164, 0.563, 10.32], [5.976, 8.555, 7.603], [4.214, 4.76, 5.692], [7.401, 4.099, 7.802], [1.124, 5.172, 12.843], [9.516, 6.88, 12.042], [4.038, 2.015, 10.003], [6.696, 4.559, 11.836], [0.395, 5.982, 9.047], [1.841, 3.619, 12.699], [2.637, 4.174, 16.928], [0.519, 9.631, 9.62], [5.793, 3.173, 11.764], [4.566, 9.791, 5.527], [4.319, 6.324, 6.187], [1.961, 3.267, 14.235], [1.519, 7.681, 12.559], [6.967, 4.403, 23.025], [9.554, 2.65, 24.123], [4.304, 9.652, 24.116], [5.346, 2.666, 20.396], [9.556, 9.65, 24.121], [8.408, 0.904, 24.549], [5.558, 6.151, 22.54], [2.836, 6.152, 22.736], [1.72, 4.403, 23.027], [5.336, 6.138, 20.322], [6.731, 4.416, 20.78], [0.019, 2.64, 20.457], [9.554, 6.149, 24.123], [5.598, 4.406, 24.5], [9.328, 9.488, 18.891], [1.457, 4.476, 20.884], [0.348, 7.905, 24.489], [3.986, 5.98, 18.59], [6.625, 5.734, 15.244], [1.721, 7.903, 23.019], [9.444, 4.458, 20.685], [8.406, 4.403, 24.551], [4.124, 7.829, 20.314], [0.347, 4.398, 24.497], [6.712, 7.757, 20.883], [1.462, 0.874, 20.848], [2.656, 7.818, 18.985], [2.609, 0.95, 19.054], [1.62, 9.628, 18.932], [6.97, 7.898, 23.021], [1.442, 6.153, 18.84], [2.833, 2.655, 22.739], [6.738, 1.036, 20.822], [6.862, 9.552, 18.905], [3.264, 8.018, 16.958], [0.309, 2.645, 22.541], [8.145, 0.697, 19.167], [8.088, 6.149, 22.729], [4.08, 1.095, 20.434], [5.555, 2.661, 22.54], [6.971, 0.903, 23.021], [2.833, 9.654, 22.728], [0.166, 9.6, 20.427], [5.597, 0.904, 24.488], [2.648, 4.442, 19.214], [6.826, 2.232, 16.83], [8.407, 7.896, 24.549], [6.636, 6.194, 18.766], [8.083, 2.655, 22.735], [3.157, 7.907, 24.546], [9.51, 0.817, 20.674], [4.304, 2.654, 24.126], [1.463, 7.859, 20.82], [1.718, 0.903, 23.022], [7.725, 4.527, 13.096], [3.157, 0.901, 24.547], [1.456, 2.705, 19.019], [0.306, 9.654, 22.536], [5.598, 7.903, 24.492], [8.011, 7.879, 19.315], [8.049, 4.444, 19.149], [3.157, 4.406, 24.556], [4.306, 6.153, 24.125], [0.056, 6.167, 20.429], [5.556, 9.649, 22.533], [6.808, 0.271, 12.941], [9.166, 6.172, 18.842], [8.203, 1.006, 17.185], [0.313, 6.148, 22.542], [4.095, 9.965, 18.371], [0.347, 0.898, 24.495], [8.08, 9.65, 22.739], [7.186, 2.728, 14.832], [5.686, 0.496, 16.415], [9.422, 7.864, 20.781], [4.717, 6.26, 16.509], [5.604, 9.447, 11.19], [3.79, 6.446, 12.673], [3.344, 6.038, 14.7], [5.738, 8.237, 16.322], [9.611, 4.994, 15.08], [2.747, 1.356, 16.951], [3.914, 9.947, 14.94], [7.871, 4.497, 15.006], [9.086, 2.676, 19.033], [3.996, 2.855, 18.548], [4.522, 9.51, 16.565], [7.827, 4.085, 16.897], [4.779, 2.9, 15.938], [5.651, 5.762, 12.042], [4.166, 4.395, 20.596], [6.572, 2.679, 18.772], [1.438, 5.001, 15.321], [5.308, 9.716, 20.354], [5.222, 1.234, 14.281]]}, "structure_after_r2SCAN": {"cell_angstrom": [10.5, 10.5, 30.0], "elements": "Si O Si O O Si Si O Si O O O O Si O Si O O O O Si O Si O O Si Si Si O O O O Si O O Si O O O Si O O O Si O Si O O O O O O O Si Si O O O O O O O Si Si Si O Si O O Si O O Hf Hf Hf Hf Hf O O O Hf Hf O Hf Hf O O O O O O Hf O O O O O O Hf Hf O Hf O O O O O O Hf O O O Hf O Hf O Hf Hf O O O O O Hf O Hf O O O O O Hf Hf O Hf Hf O O O O O O O O O O O Y Y Y O O O O O W O O W O O O O O Y Y Y", "tags": "11110010100100000000010111100001010100101010001010110011000111111111001122212222211122112112121211111212111212122212112122121212122112212111212211111111111111111111111", "positions_angstrom": [[7.845, 5.146, 9.037], [7.727, 4.419, 10.464], [0.54, 0.981, 11.844], [1.53, 10.352, 12.533], [0.617, 8.298, 5.935], [5.634, 7.336, 8.616], [4.069, 2.532, 16.87], [6.863, 6.361, 9.065], [8.966, 8.132, 11.344], [8.092, 10.269, 8.012], [0.619, 5.64, 6.071], [3.791, 8.632, 12.278], [3.835, 1.949, 5.445], [0.667, 4.243, 6.901], [4.625, 6.351, 7.79], [8.202, 0.136, 6.417], [4.425, 3.103, 7.686], [7.179, 9.641, 5.605], [0.771, 4.534, 8.5], [8.822, 2.155, 8.646], [4.677, 1.736, 8.525], [3.463, 3.73, 11.996], [8.435, 2.931, 7.279], [1.95, 9.022, 10.344], [9.579, 1.312, 12.516], [2.247, 8.997, 11.954], [8.398, 0.244, 12.185], [1.352, 7.004, 6.531], [7.817, 1.752, 6.294], [5.42, 7.312, 5.444], [9.778, 3.491, 6.579], [9.903, 8.459, 9.999], [3.579, 0.453, 6.088], [7.4, 8.134, 11.168], [2.006, 3.444, 6.468], [4.47, 2.463, 11.505], [9.753, 10.49, 5.937], [1.272, 7.04, 8.165], [4.371, 1.13, 12.383], [5.799, 8.831, 6.01], [4.959, 8.03, 9.878], [2.869, 7.014, 5.983], [1.235, 2.442, 11.791], [7.788, 0.97, 9.06], [6.238, 1.427, 8.849], [0.658, 9.84, 6.433], [9.289, 5.91, 8.916], [2.009, 0.063, 5.878], [1.058, 6.057, 10.503], [0.725, 9.852, 8.042], [7.854, 0.447, 10.598], [9.288, 9.382, 12.33], [3.978, 0.544, 7.666], [3.627, 3.347, 6.291], [0.653, 6.362, 12.014], [0.264, 0.483, 10.32], [5.976, 8.555, 7.603], [4.214, 4.76, 5.692], [7.401, 4.099, 7.802], [1.346, 5.071, 12.788], [9.602, 6.774, 12.06], [4.051, 2.009, 9.995], [6.858, 4.435, 11.847], [0.398, 5.984, 9.049], [1.99, 3.5, 12.72], [3.187, 3.943, 16.869], [0.579, 9.546, 9.618], [5.967, 3.044, 11.718], [4.566, 9.791, 5.527], [4.319, 6.324, 6.187], [2.108, 3.131, 14.25], [1.582, 7.584, 12.565], [7.633, 4.106, 22.93], [10.22, 2.353, 24.028], [4.97, 9.355, 24.021], [6.001, 2.37, 20.313], [10.222, 9.352, 24.026], [9.073, 0.606, 24.454], [6.224, 5.854, 22.445], [3.502, 5.855, 22.641], [2.386, 4.106, 22.932], [5.993, 5.847, 20.244], [7.38, 4.101, 20.683], [0.651, 2.345, 20.364], [10.219, 5.851, 24.028], [6.264, 4.108, 24.405], [9.975, 9.199, 18.799], [2.095, 4.191, 20.794], [1.013, 7.608, 24.394], [4.617, 5.705, 18.508], [7.019, 5.453, 15.229], [2.386, 7.606, 22.924], [10.075, 4.162, 20.578], [9.072, 4.106, 24.456], [4.777, 7.535, 20.23], [1.013, 4.101, 24.402], [7.365, 7.471, 20.784], [2.112, 0.575, 20.743], [3.287, 7.525, 18.935], [3.246, 0.654, 18.959], [2.257, 9.332, 18.84], [7.635, 7.601, 22.926], [2.07, 5.86, 18.734], [3.499, 2.358, 22.644], [7.389, 0.735, 20.719], [7.499, 9.246, 18.791], [3.812, 7.748, 16.874], [0.975, 2.348, 22.446], [8.784, 0.399, 19.071], [8.754, 5.852, 22.634], [4.728, 0.813, 20.314], [6.22, 2.364, 22.445], [7.636, 0.606, 22.926], [3.499, 9.356, 22.633], [0.806, 9.309, 20.334], [6.262, 0.607, 24.393], [3.288, 4.158, 19.153], [7.427, 1.89, 16.72], [9.073, 7.598, 24.454], [7.295, 5.887, 18.709], [8.748, 2.357, 22.64], [3.823, 7.609, 24.451], [10.152, 0.525, 20.581], [4.97, 2.357, 24.031], [2.112, 7.558, 20.721], [2.384, 0.605, 22.927], [7.967, 4.326, 13.026], [3.823, 0.604, 24.452], [2.095, 2.415, 18.939], [0.972, 9.357, 22.441], [6.264, 7.606, 24.397], [8.655, 7.576, 19.211], [8.677, 4.145, 19.042], [3.822, 4.109, 24.462], [4.971, 5.856, 24.03], [0.688, 5.865, 20.335], [6.222, 9.351, 22.438], [7.002, 0.124, 12.958], [9.825, 5.865, 18.715], [8.813, 0.7, 17.076], [0.978, 5.851, 22.447], [4.721, 9.665, 18.278], [1.013, 0.601, 24.4], [8.746, 9.353, 22.644], [7.7, 2.46, 14.746], [6.211, 0.233, 16.306], [10.066, 7.562, 20.675], [5.127, 5.942, 16.379], [5.671, 9.381, 11.326], [3.9, 6.272, 12.646], [3.594, 5.822, 14.671], [6.285, 7.91, 16.221], [9.993, 4.822, 14.942], [3.35, 1.105, 16.831], [4.442, 9.63, 14.862], [8.279, 4.25, 14.924], [9.733, 2.376, 18.919], [4.613, 2.596, 18.437], [5.098, 9.191, 16.481], [8.36, 3.802, 16.799], [5.284, 2.731, 15.821], [5.804, 5.62, 12.11], [4.815, 4.101, 20.51], [7.196, 2.35, 18.667], [1.771, 4.817, 15.45], [5.965, 9.419, 20.269], [5.471, 1.047, 14.299]]}, "run_times": ["melt and quench of 2 cells with the learned potential PET-MAD, 64 runs (167 atoms): 2,083 to 6,681 s each on 4 vCPUs (AMD EPYC, Intel Xeon).", "r²SCAN relaxation, 128 runs (167 atoms): 107 to 625 s each on 16 vCPUs (AMD EPYC, Intel Xeon).", "HSE06 single point, 4 runs (167 atoms): 434 to 575 s each on 16 vCPUs (AMD EPYC)."]}